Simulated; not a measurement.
{"formula": "KCaBO3", "space_group": "C2/m", "property": "effective masses", "method": {"name": "r²SCAN without spin–orbit coupling or phonons, as the bare bands' conductivity masses, averaged over each edge's carriers at 300 K", "program": "The DFT code and BoltzTraP2 26.3.1", "known_error": "We have no test on bands as narrow as its holes', whose masses depend strongly on the functional, and whose real carriers often hop as small polarons, while in our tests the electrons' masses of 12 semiconductors were 8% off HSE06's."}, "notes": ["A carrier's mass is the harmonic mean over directions.", "The distance to the next band is the least at one k-point, among the states within 0.1 eV of the edge.", "The remaining notes are on the crystal's structure and ground state.", "The gap in r²SCAN is typically 20 to 30% too narrow, by our tests."], "caution": "The crystal's structure or ground state is in some doubt; see the notes after the results.", "structure": {"cell": {"a": 11.288, "b": 5.382, "c": 5.914, "beta": 102.81}, "sites": [["K", "2a", 0, 0, 0], ["K", "2c", 0, 0, 0.5], ["Ca", "4i", 0.2817, 0, 0.2729], ["B", "4i", 0.3164, 0, 0.7471], ["O", "4i", 0.2203, 0, 0.8594], ["O", "8j", 0.1384, 0.2814, 0.3208]], "relaxed_in": "r²SCAN", "starting_structure": "a guess, made by putting other elements into a structure that a learned potential had relaxed, and scaling its cell"}, "values": {"electron_mass_mₑ": 0.63, "electron_masses_by_direction_mₑ": {"at 17° from the normal to the bc plane": 0.57, "along b": 0.65, "at 17° from c": 0.68}, "electron_density_of_states_mass_mₑ": 0.62, "effective_density_of_conduction_states_at_300_K_per_cm3": 1.2e+19, "conduction_bottom_at": "Γ", "distance_to_the_next_conduction_band_eV": 2.11, "hole_mass_mₑ": 7.4, "hole_masses_by_direction_mₑ": {"at 23° from c": 5.4, "along b": 6.6, "at 6° from [101]": 15}, "hole_density_of_states_mass_mₑ": 12, "effective_density_of_valence_states_at_300_K_per_cm3": 9.9e+20, "valence_top_at": "Γ", "distance_to_the_next_valence_band_eV": 0.05}, "ground_state": {"method": "r²SCAN", "program": "dft", "energy_above_hull_meV_per_atom": 155, "magnetic_order": "none"}, "notes_on_the_results": {"notes": ["The remaining notes are on the crystal's structure and ground state.", "The crystal's relaxation moved far from the starting structure.", "The crystal lies 155 meV per atom above another structure of this formula, one from Alexandria in space group P6_3/mmc."]}, "run_times": {"this_property": ["r²SCAN single point with band energies, 5 runs (12 atoms, 60 k-points): from 5 s (bands at 102 k-points) to 13 s (bands at 293 k-points) on 16 vCPUs (AMD EPYC), summing to 43 s.", "BoltzTraP2, band interpolation and Boltzmann transport (12 atoms, 4 bands, 499 irreducible k-points): 7 s on 4 vCPUs (Intel Xeon).", "Together these used 12 vCPU-minutes."]}}